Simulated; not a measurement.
{"formula": "GeSe2", "space_group": "Ibam", "property": "electronic permittivity and Born charges", "method": {"name": "HSE06 perturbation theory, with the ions held, on the structure from r²SCAN+rVV10", "program": "dft", "known_error": "In our tests of HSE06 on 19 crystals without moments, the electronic permittivity was typically 2% from the measured one, and at worst 35% too low."}, "notes": ["The indices and the reflectance, at normal incidence, hold well below the gap and above the vibrations, and the polarisability is by Clausius and Mossotti's relation. A single permittivity is a mean over directions, and the single index and the reflectance follow from the mean electronic permittivity. The principal indices are listed lowest first, and the birefringence is their spread.", "Tensors have x along a and y in the plane of a and b, and a Born tensor is that of the atom at its site's listed position, with a row for each direction of the field.", "The structure's stability wasn't tested in HSE06.", "The remaining notes are on the crystal's structure and ground state.", "The gap in r²SCAN+rVV10 is typically 20 to 30% too narrow, by our tests."], "caution": "Some of these results are doubtful; see the notes after them.", "structure": {"cell": {"a": 6.254, "b": 9.082, "c": 6.135}, "sites": [["Ge", "4a", 0, 0, 0.25], ["Se", "8j", 0.2165, 0.1319, 0]], "relaxed_in": "r²SCAN+rVV10", "starting_structure": "a calculated one from the Alexandria database"}, "values": {"electronic_permittivity": 5.5, "refractive_index": 2.34, "principal_refractive_indices": [2.106, 2.212, 2.676], "birefringence": 0.57, "reflectance_below_the_gap": 0.162, "electronic_polarisability_Å3_per_formula_unit": 12.5, "electronic_permittivity_tensor": [[4.43, 0, 0], [0, 4.89, 0], [0, 0, 7.16]], "born_charges_e": [{"site": "Ge", "mean": 2.5, "tensor": [[1.49, 0, 0], [0, 1.6, 0], [0, 0, 4.43]]}, {"site": "Se", "mean": -1.25, "tensor": [[-0.75, -0.17, 0], [-0.29, -0.8, 0], [0, 0, -2.21]]}]}, "measured": ["Measured on GeSe2 (phase not stated): refractive index 2.83 (at 589 nm, middle principal value).", "Measured on GeSe2 (phase not stated): refractive index 2.65 (at 589 nm, least principal value)."], "ground_state": {"method": "r²SCAN+rVV10", "program": "dft", "energy_above_hull_meV_per_atom": 40, "magnetic_order": "none"}, "notes_on_the_results": {"notes": ["Where the gap without exact exchange is narrow or closed, as it is here, HSE06's electronic permittivity can be far off.", "The remaining notes are on the crystal's structure and ground state.", "The crystal lies 40 meV per atom above another structure of this formula, one from the Materials Project in space group I-42d, whose strongest bonds, judged by their lengths, form a three-dimensional network."]}, "run_times": {"this_property": ["HSE06 single point (6 atoms, 48 k-points): 14 s on 16 vCPUs (AMD EPYC).", "HSE06 DFPT permittivity and Born charges with their ground state (6 atoms, 48 k-points, 96-point k-mesh for the field's response in a reduced basis, 768-point k-mesh for the sum of the electric susceptibility, 2×2×2 k-mesh for the exact exchange in that response): 38 min on 32 vCPUs (Intel Xeon).", "Together these used 20 vCPU-hours."]}}